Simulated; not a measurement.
{"subject": "Segregation of Bi to the coincidence interface of Mo(110) with O-terminated α-quartz SiO2(0001)", "series": ["Guests at the coincidence interface of Mo(110) with O-terminated α-quartz SiO2(0001), in which the guest changes", "Bi at the interfaces of Mo (bcc), in which the other material or the faces that meet changes"], "method": "Plane-wave PAW r²SCAN, at a cutoff of 540 eV, with no spin–orbit coupling, zero-point energy or entropy. The periodic cell has 203 sites and one guest for every 1.19 nm² of the interface, 9.5 Å from its images. Its size is fixed, and its second interface, whose atoms are held, is 12.6 Å away across the Mo. The learned potential PET-MAD proposed forms at the interface from 48 starts. r²SCAN relaxed 9 of those forms, mostly the likeliest to be lowest. The perfect crystal, in a cell of 128 sites, was searched likewise. The starts had the guest both on sites and in holes, and an atom that it replaces goes to the perfect crystal. A guest beside a vacancy wasn't tried, and a large one may lie lower there. Nor was it tried on the sites of the SiO2 or inside that, where it may lie lower. Relaxations ran to 0.015 eV/Å, looser than the program's default, on 3 k-points with a Gaussian smearing of 0.25 eV. Each energy is a single point on 20 k-points, at a smearing of 0.15 eV, with a search for lower electronic states, extrapolated to no smearing. In those the program solves a few k-points and interpolates to the rest, which isn't its default, and the search's trials take a coarser mesh. The other cells' meshes are about as dense. The other methods are such single points on r²SCAN's lowest structures, scaled to their own volume of Mo: PBEsol (510 eV, lengths × 0.9932) and RPBE (510 eV, lengths × 1.008). Neighbours are an element's atoms up to 1.25 times as far as its nearest. A segregation energy is a form's energy less that of the guest's lowest form in the perfect crystal, so a negative one means that the interface binds it. Whether the guest would dissolve or precipitate isn't tested.", "known_errors": "In our tests on 6 cases at interfaces, twice the area moved the lowest segregation energy by 0.04 eV on average (8% of the mean size, and at most 0.11 eV), and the change in the work of separation by 0.07 eV on average (8% of the mean size, and at most 0.18 eV). Harder searches on other potentials found a form over 0.05 eV lower, in the bulk or at the interface, in none of 20 random cases, and on the faces in 4 of 20. None of those tests had a compound wire or SiO2. ", "lab_check": "Too few measurements could be compared to pass or fail our segregation energies at interfaces. Against the only one, a loosely measured enthalpy at Al's interface with Al₂O₃, r²SCAN bound the guest too weakly, by 57% of the measured size.", "clean_interface": {"method": "r²SCAN", "surface_cells_of_wire_and_partner": [17, 6], "angle_between_their_shortest_lattice_vectors_deg": 4.7, "wire_strain_percent": 0, "partner_principal_strains_percent": [-0.9, -4.3], "wire_thickness_A": 12.6, "partner_thickness_A": 11.2, "wire_atoms_in_a_full_layer": 17, "wire_atoms_added_at_the_interface": -1, "wires_outer_layers": [{"atoms": 16, "spacing_from_the_partners_first_layer_A": 1.59}], "pairs_across_the_interface": {"Mo-O": {"shortest_A": 2.06, "within_2.64_A": {"pairs_per_nm2": 23.5, "mean_A": 2.2}}, "Mo-Si": {"shortest_A": 2.78, "within_3.18_A": {"pairs_per_nm2": 8.4, "mean_A": 3.01}}}, "work_of_parting_one_layer_within_the_wire_J_m2": 5.9, "partner": "Every layer of it has distorted, by 0.21 to 0.85 Å.", "found_by": "learned potentials' searches over translations and the number of the wire's atoms, with the lowest forms relaxed in r²SCAN. The orientation and termination were chosen, and the interface was kept sharp."}, "in_the_perfect_crystal": [{"form": "in place of Mo", "r²SCAN": {"site_without_the_guest": {"neighbours": "14 Mo at a mean 2.91 Å", "Voronoi_volume_A3": 15.6}, "guest_to_neighbours_A": {"Mo": [2.82, 2.82, 2.82, 2.82, 2.82, 2.82, 2.82, 2.82, 3.16, 3.16, 3.16, 3.16, 3.16, 3.16]}, "guest_Voronoi_volume_A3": 16.9, "largest_move_of_the_host_A": 0.09, "guest_Bader_charge_e": -0.39}}], "at_the_interface": [{"form": "interstitial, 0.6 Å from the plane", "such_places_per_nm2": 0.84, "r²SCAN": {"nearest_site_of_the_clean_cell_A": 2.72, "guest_to_neighbours_A": {"Mo": [2.83, 2.86, 2.86, 2.88, 2.93, 2.95, 3.1, 3.18, 3.19, 3.28], "O": [2.97, 3.09, 3.1, 3.13, 3.16, 3.16, 3.41], "Si": [3.41, 3.65]}, "guest_Voronoi_volume_A3": 18.1, "largest_move_of_the_host_A": 0.57, "guest_Bader_charge_e": 0.01, "segregation_energy_eV": -1.88}}, {"form": "in place of Mo, 0.6 Å from the plane", "such_places_per_nm2": 0.84, "r²SCAN": {"site_without_the_guest": {"neighbours": "2 O at a mean 2.26 Å and 6 Mo at a mean 2.76 Å", "Voronoi_volume_A3": 15.3}, "guest_to_neighbours_A": {"O": [2.62, 2.77, 3.25], "Mo": [2.78, 2.85, 2.91, 2.93, 3.04, 3.05, 3.12, 3.17, 3.47]}, "guest_Voronoi_volume_A3": 19.3, "largest_move_of_the_host_A": 0.66, "guest_Bader_charge_e": 0.09, "segregation_energy_eV": -1.69}}, {"form": "in place of Mo, 0.9 Å from the plane", "such_places_per_nm2": 0.84, "r²SCAN": {"site_without_the_guest": {"neighbours": "1 O at a mean 2.09 Å and 10 Mo at a mean 2.84 Å", "Voronoi_volume_A3": 15.6}, "guest_off_that_site_A": 0.51, "guest_to_neighbours_A": {"Mo": [2.74, 2.77, 2.96, 2.96, 3.01, 3.03, 3.05, 3.08, 3.24], "O": [3.02, 3.08, 3.17, 3.18, 3.65], "Si": [3.18]}, "guest_Voronoi_volume_A3": 20.0, "largest_move_of_the_host_A": 1.17, "guest_Bader_charge_e": -0.11, "segregation_energy_eV": -1.55}}, {"form": "in place of Mo, 0.7 Å from the plane", "such_places_per_nm2": 0.84, "r²SCAN": {"site_without_the_guest": {"neighbours": "3 O at a mean 2.34 Å, 7 Mo at a mean 2.79 Å and 1 Si at a mean 2.95 Å", "Voronoi_volume_A3": 14.3}, "guest_to_neighbours_A": {"Mo": [2.75, 2.77, 2.83, 2.83, 2.92, 2.98, 3.16, 3.22, 3.28], "O": [2.85, 2.89, 2.91], "Si": [3.25]}, "guest_Voronoi_volume_A3": 19.3, "largest_move_of_the_host_A": 0.75, "guest_Bader_charge_e": -0.01, "segregation_energy_eV": -1.15}}, {"form": "in place of Mo, 0.9 Å from the plane", "such_places_per_nm2": 0.84, "r²SCAN": {"site_without_the_guest": {"neighbours": "1 O at a mean 2.13 Å and 10 Mo at a mean 2.84 Å", "Voronoi_volume_A3": 14.9}, "guest_off_that_site_A": 0.42, "guest_to_neighbours_A": {"Mo": [2.78, 2.84, 2.84, 2.93, 2.95, 3.02, 3.04, 3.23, 3.32, 3.38], "O": [2.81, 2.93, 3.23, 3.27, 3.38], "Si": [3.11]}, "guest_Voronoi_volume_A3": 18.8, "largest_move_of_the_host_A": 0.8, "guest_Bader_charge_e": -0.01, "segregation_energy_eV": -1.12}}, {"form": "in place of Mo, 0.7 Å from the plane (the tightest site)", "such_places_per_nm2": 0.84, "r²SCAN": {"site_without_the_guest": {"neighbours": "3 O at a mean 2.34 Å, 7 Mo at a mean 2.78 Å and 1 Si at a mean 2.90 Å", "Voronoi_volume_A3": 14.2}, "guest_to_neighbours_A": {"O": [2.69, 2.81, 2.81], "Mo": [2.73, 2.78, 2.78, 2.82, 2.88, 3.0, 3.1, 3.24, 3.33], "Si": [3.14]}, "guest_Voronoi_volume_A3": 18.1, "largest_move_of_the_host_A": 0.64, "guest_Bader_charge_e": 0.07, "segregation_energy_eV": -0.88}}, {"form": "in place of Mo, 2.9 Å from the plane (the roomiest site)", "such_places_per_nm2": 0.84, "r²SCAN": {"site_without_the_guest": {"neighbours": "13 Mo at a mean 2.93 Å", "Voronoi_volume_A3": 17.5}, "guest_off_that_site_A": 0.31, "guest_to_neighbours_A": {"Mo": [2.77, 2.79, 2.8, 2.88, 2.92, 2.99, 3.0, 3.01, 3.15, 3.15, 3.38, 3.42, 3.43]}, "guest_Voronoi_volume_A3": 20.3, "largest_move_of_the_host_A": 0.35, "guest_Bader_charge_e": -0.31, "segregation_energy_eV": -0.86}}], "lowest_form": {"segregation_energy_eV": {"r²SCAN": -1.88, "PBEsol": -1.97, "RPBE": -1.64}, "agreement": "The methods agree on the sign. In r²SCAN, PBEsol and RPBE the interface binds the guest. They span 0.33 eV, or 17% of the largest."}, "structure": {"about": "The lowest form at the interface, relaxed in r²SCAN, in Å, from the guest outwards. The interface is normal to z.", "cell": [[-5.457, 7.718, 0.0], [-11.824, -5.145, 0.0], [0.071, -0.825, 23.797]], "atoms": "Bi 0.00 0.00 0.00; Mo -0.91 2.67 -0.10; Mo 0.99 -2.67 -0.23; Mo 0.94 1.29 -2.37; Mo -0.90 -1.37 -2.37; Mo 2.93 0.03 -0.06; Mo -2.95 -0.09 -0.04; O 2.22 1.20 1.57; O -0.57 0.43 3.00; Mo -1.67 -2.61 -0.11; O -2.33 -1.28 1.59; O 0.06 -2.67 1.64; O -2.41 1.54 1.33; O 2.34 -1.67 1.32; Mo -1.82 1.23 -2.31; Mo 1.80 2.63 -0.18; Mo 1.86 -1.32 -2.36; O -0.34 2.83 1.87; Si -1.33 1.79 2.58; Si 1.34 -2.27 2.53; O 0.95 -1.40 3.84; Si -0.06 -0.25 4.37; Mo -3.66 2.53 -0.12; Mo 0.00 3.82 -2.40; Mo 3.68 -2.61 -0.12; Mo -3.59 -1.37 -2.39; Mo 3.65 1.26 -2.38; Si 3.12 2.24 2.44; Mo 0.02 -3.91 -2.41; Mo 0.02 -0.04 -4.60; Si -3.07 -2.45 2.43; O -1.99 2.22 3.99; O 3.51 3.32 1.25; O -3.42 -3.47 1.19; Mo 0.95 5.00 -0.34; O -2.05 -3.18 3.44; Mo -0.91 -5.06 -0.35; O 2.25 2.92 3.61; O 2.21 -3.48 3.13; Mo -2.70 3.80 -2.36; Mo -4.53 1.25 -2.34; Mo 4.64 2.49 -0.32; Mo -4.58 -2.61 -0.34; Mo 4.56 -1.34 -2.34; Mo 2.77 3.83 -2.40; Mo -0.90 2.51 -4.60; Mo -2.72 -3.92 -2.38; Mo -2.71 -0.05 -4.59; Mo 2.75 -0.05 -4.60; Mo -5.36 -0.21 -0.22; Mo 0.93 -2.61 -4.60; Mo 5.39 0.11 -0.14; O 0.75 0.75 5.35; O -1.31 -0.79 5.25; Mo 1.83 2.53 -4.61; Mo -1.80 -2.63 -4.61; O 4.41 1.59 3.16; O -4.70 0.59 3.24; O -4.34 -1.99 3.31; O 5.22 -2.27 1.33; O -5.20 2.39 1.40; O 3.30 0.30 5.18; O 4.95 -0.93 3.56; Si 4.63 0.46 4.31; Si -2.87 3.46 4.48; Mo -3.61 2.52 -4.58; Si 1.89 4.30 4.36; Si -4.80 -0.71 4.19; Mo 3.67 5.27 -0.01; Mo 3.65 -2.63 -4.59; Si -5.86 1.32 2.40; Mo -3.67 -5.38 -0.01; O 1.71 5.45 3.23; Si -2.04 -4.53 4.31; Si 2.10 0.58 6.22; O 0.53 4.09 5.17; Si 6.02 -1.42 2.46; O -3.89 -0.43 5.47; Si -2.49 -0.32 6.25; O -6.59 0.20 1.45; O 6.65 -0.20 1.58; O -1.44 -5.74 3.44; Mo -6.37 -1.31 -2.40; Mo 0.92 5.10 -4.61; Mo 6.40 1.20 -2.39; Mo 4.57 2.52 -4.63; Mo -4.53 -2.62 -4.61; Mo 0.92 1.22 -6.81; Mo -0.89 -5.19 -4.61; Mo -0.90 -1.34 -6.83; Mo -5.44 -0.04 -4.61; Mo -1.81 1.24 -6.80; O -1.22 -4.21 5.66; Mo 5.47 -0.06 -4.62; Mo 1.84 -1.34 -6.81; O -4.21 2.90 5.17; O -2.32 1.19 6.81; O 3.42 -3.35 5.53; O 0.79 -2.84 6.77; O 2.03 -0.64 7.26; Si 0.25 -4.26 6.30; Si -0.61 4.29 6.28; O 2.35 1.93 7.08; O -3.54 -4.95 4.72; Mo -7.28 1.25 -2.35; O 3.07 4.68 5.40; Mo 7.30 -1.35 -2.36; Mo 3.65 5.10 -4.62; Mo 0.01 3.81 -6.83; Mo 3.63 1.25 -6.83; Mo -3.62 -5.20 -4.61; Mo -3.63 -1.34 -6.82; Mo 0.02 -3.92 -6.81; O -6.31 -0.93 4.69; O 5.84 0.82 5.31; O -0.59 3.06 7.33; O -2.59 -1.28 7.54; Mo -2.72 3.81 -6.83; Mo -4.54 1.23 -6.82; Mo 2.72 3.82 -6.86; Si 1.48 -1.97 7.94; Mo -2.73 -3.91 -6.83; Mo 4.57 -1.34 -6.84; Si -1.47 1.89 7.99; O -4.08 -3.26 6.68; O -0.53 0.77 8.65; Si -4.54 -4.61 5.94; O 4.65 3.07 6.88; O 5.10 -2.05 7.10; Mo -0.01 -0.05 -9.03; Si 3.67 2.32 7.92; Si -3.44 -2.57 7.98; O 0.33 -1.67 9.02; Si -7.27 -0.73 5.97; Mo 6.38 1.22 -6.84; Mo -0.86 2.51 -9.06; Mo -6.36 -1.34 -6.84; Mo -2.70 -0.06 -9.06; Mo 2.73 -0.07 -9.06; Mo 0.88 -2.61 -9.08; O 2.70 -2.68 8.73; Mo -1.79 -2.62 -9.01; O -5.23 2.49 7.59; Mo 1.79 2.54 -9.05; O 4.27 0.98 8.57; O -2.37 -3.53 8.69; O -6.83 0.53 6.88; Si -0.08 -0.30 9.76; O -2.39 2.52 9.16; O 1.62 4.86 8.62; Mo -3.62 2.52 -9.02; Mo -7.27 1.23 -6.84; Mo 7.30 -1.35 -6.86; O 7.32 -0.71 6.98; Mo 3.67 -2.64 -9.09; O -5.04 0.29 8.86; Si -6.09 1.25 8.12; Si 6.37 -1.56 7.97; O 3.46 3.30 9.17; O -4.64 -2.24 9.01; Mo 4.57 2.49 -9.04; Mo -4.57 -2.61 -9.08; Mo 0.87 5.11 -9.15; Mo 5.44 -0.02 -9.04; Mo -5.48 -0.03 -9.08; O 1.17 0.31 10.57; O -1.23 -0.72 10.85; Si 2.35 4.21 9.89; Si 3.03 -3.75 9.89; Si 4.93 0.30 9.88; O 6.04 -0.66 9.25; Mo -3.62 -5.21 -9.07; Mo 3.66 5.09 -9.13; O -1.71 -5.97 9.22; Si -2.22 -4.59 9.88; Si -5.01 -0.94 9.90; Mo 1.70 -1.39 -11.14; Mo 0.96 1.17 -11.27; Mo -6.38 2.53 -9.08; Mo -1.77 1.25 -11.20; O 1.53 3.22 10.89; Mo -0.98 -1.32 -11.35; O 3.99 -0.62 10.85; O -3.88 -0.75 11.05; Mo 3.52 1.20 -11.13; Mo -3.62 -1.26 -11.11; O -1.15 -4.01 11.03; O 1.87 -3.75 11.06; Mo 0.02 -4.00 -11.25; Mo -2.71 3.73 -11.11; Mo 2.70 3.64 -11.18; Mo -0.05 3.91 -11.42; O 4.42 -3.48 10.71; Mo -4.56 1.32 -11.13; Mo -2.68 -3.80 -11.19; O -3.55 -4.78 10.77; O 5.62 1.38 10.90; Mo 4.60 -1.30 -11.45; O 2.99 5.30 10.93; O -6.39 -0.99 10.76; Mo 5.28 3.72 -11.39; Mo 6.53 1.26 -11.29; Mo 7.18 -1.18 -11.18; Mo -7.29 1.08 -11.42"}, "run_times": ["relaxations with the learned potential PET-MAD, which propose the guest's sites, 2 runs (128 to 203 atoms): 125 to 757 s each on 16 vCPUs (AMD EPYC).", "r²SCAN relaxation, 4 runs (128 to 129 atoms): 162 to 766 s each on 8 vCPUs (AMD EPYC, Intel Xeon).", "r²SCAN single point, with a search for lower electronic states, in the DFT code (128 atoms): 38 s on one H200.", "r²SCAN single point, with a search for lower electronic states, in the DFT code (128 atoms): 531 s on 16 vCPUs (AMD EPYC).", "PBEsol stresses of the perfect crystal, for its lattice, in the DFT code (1 atoms): 5 s on 16 vCPUs (AMD EPYC).", "PBEsol single point, with a search for lower electronic states, in the DFT code (128 atoms): 228 s on 16 vCPUs (AMD EPYC).", "PBEsol single point, with a search for lower electronic states, in the DFT code (128 atoms): 36 s on one H200.", "RPBE stresses of the perfect crystal, for its lattice, in the DFT code (1 atoms): 4 s on 16 vCPUs (AMD EPYC).", "RPBE single point, with a search for lower electronic states, in the DFT code (128 atoms): 239 s on 16 vCPUs (AMD EPYC).", "RPBE single point, with a search for lower electronic states, in the DFT code, 2 runs (128 to 203 atoms): 29 to 34 s each on one H200.", "r²SCAN relaxation (203 atoms): 14 s on one H200.", "r²SCAN relaxation, 17 runs (203 to 204 atoms): 18 to 29 s each on one H100.", "r²SCAN single point, with a search for lower electronic states, in the DFT code, 8 runs (203 to 204 atoms): 56 to 64 s each on one H100.", "PBEsol single point, with a search for lower electronic states, in the DFT code, 2 runs (203 to 204 atoms): 31 to 39 s each on one H100.", "RPBE single point, with a search for lower electronic states, in the DFT code (204 atoms): 37 s on one H100."]}